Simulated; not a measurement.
{"formula": "Hf4SnSiC2", "space_group": "P-6m2", "property": "orbital make-up of the electronic states", "method": {"name": "r²SCAN, with Löwdin's projections of the states", "program": "our DFT code", "known_error": "In our tests on 61 crystals, our DFT code and VASP agreed within 0.05 eV on a centre and 1 point on a share nine times in ten, but another choice of orbitals often changes a share by 10 to 60% of itself, and typically moves a centre by 0.1 eV, or by 0.3 for an early metal's d and 0.7 for a metal's p."}, "notes": ["Our DFT code projects the states on free atoms' orbitals, made orthogonal by Löwdin's method, and our own script averages over energy, so counts and shares are approximate.", "A shell's centre is the mean energy of the middle 80% of its filled states, over all its element's atoms, and its marks are the means around their 10% and 90% points. Its count includes its share of the bonds, so a formally empty shell has one too.", "Energies are from the Fermi level, and states are counted down to −17 eV. A shell may have gaps between its marks, so its centre is a mean and needn't be a level. Weight in a distant band can pull a mark far out, and the centre too.", "Densities of states are of both spins, and are converged to about 5%, except beside narrow peaks and in dips. Those at the Fermi level are averaged over about 0.1 eV, so beside a steep edge they take in its tail.", "The rest of the states lies in shells that aren't named, such as most elements' outer s, or in no orbital, as between the atoms. Most metals' empty p shells aren't projected on, so their neighbours' counts and shares take in part of that weight.", "These states are calculated without spin–orbit coupling, which would split Hf 5d and Sn 5p."], "structure": {"cell": {"a": 3.302, "c": 13.874}, "sites": [["Hf", "2g", 0, 0, 0.3526], ["Hf", "2h", "1/3", "2/3", 0.1726], ["Sn", "1a", 0, 0, 0], ["Si", "1d", "1/3", "2/3", 0.5], ["C", "2i", "2/3", "1/3", 0.2613]], "relaxed_in": "r²SCAN", "starting_structure": "a calculated one from the Open Quantum Materials Database"}, "values": {"filled_shells": {"Hf 5d": {"electrons_per_atom": 3.0, "centre_eV": null, "lower_mark_eV": null, "upper_mark_eV": -0.7}, "Sn 5s": {"electrons_per_atom": 1.4, "centre_eV": -7.86, "lower_mark_eV": -10.4, "upper_mark_eV": -3.6}, "Sn 5p": {"electrons_per_atom": 2.7, "centre_eV": -3.42, "lower_mark_eV": null, "upper_mark_eV": -1.5}, "Si 3p": {"electrons_per_atom": 2.8, "centre_eV": -2.98, "lower_mark_eV": -6.3, "upper_mark_eV": -1.3}, "C 2p": {"electrons_per_atom": 3.3, "centre_eV": -3.74, "lower_mark_eV": -5.4, "upper_mark_eV": -2.6}}, "states_at_the_fermi_level_per_eV_per_atom": 0.28, "mean_states_per_eV_per_atom_in_ranges_from_the_fermi_level": {"−1.5 to 0 eV": 0.29, "−0.3 to 0 eV": 0.34, "0 to 0.3 eV": 0.31, "0 to 1.5 eV": 0.38}, "shares_at_the_fermi_level_percent": {"Hf 5d": 72, "Si 3p": 12, "Sn 5p": 5, "C 2p": 4, "the rest": 6}, "states_at_the_fermi_level_per_eV_per_atom_of_its_element": {"Hf 5d": 0.41, "Sn 5s": 0.01, "Sn 5p": 0.12, "Si 3p": 0.27, "C 2p": 0.042}}, "ground_state": {"method": "r²SCAN", "program": "our DFT code", "energy_above_hull_meV_per_atom": 87, "magnetic_order": "none"}, "notes_on_the_results": {"notes": ["Part of Hf 5d lies far down, among the s bands, which pull its lower mark down to −8.7 eV, and can pull its centre too, which comes out at −3.25 eV, so neither is given as a value.", "Part of Sn 5p lies far down, among the s bands, which pull its lower mark down to −7.7 eV, so that isn't given as a value.", "Within 1.5 eV of the Fermi level the density of states, per eV and atom and averaged over about 0.1 eV, is highest (0.46) at the upper end of that range. Within 1.5 eV of the Fermi level it is lowest (0.22) at −0.80 eV."]}, "run_times": {"this_property": ["Our DFT code, r²SCAN single point with density of states (8 atoms, 432 k-points, 2,645-point k-mesh for the density of states): 68 s on 4 vCPUs (AMD EPYC)."]}}